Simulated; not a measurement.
{"step": "CH3CN* → CH2CN* + H*", "face": "CoAl(110)", "about": "Part of a network of reactions for the thermal atomic layer deposition of CoAl on itself. The slab was cut from the crystal at rev-vdW-DF2's lattice (a = 2.839 Å), and is 6.2 Å thick, with its lowest 50% of atoms held and Al and Co outermost. It's the face that NiAl and RhAl have lowest in rev-vdW-DF2, and its surface energy is 5% above that of CoAl's own lowest, (210), at the middle of the film's range of chemical potentials. In rev-vdW-DF2's tests of this slab with Cl, CO and an adatom, a finer k-mesh than the energies' moved an energy of adsorption by up to 0.02 eV (0.8%), a wider cell (where the site was the same) by 0.006 eV (0.3%), and more held layers by 0.04 eV (1.9%), where the percentages are of those energies' mean size. The clean slab has no moment in rev-vdW-DF2, but r²SCAN+rVV10 has a magnetic state that is 41 meV an atom lower, which isn't used.", "method": "Plane-wave PAW DFT in our DFT code. rev-vdW-DF2 made the structures and vibrations, from starts that learned potentials proposed, and r²SCAN+rVV10, optB88-vdW and RPBE are single points on those structures. optB88-vdW is close kin to rev-vdW-DF2, so their agreement shows little, and RPBE has no dispersion, so it binds large fragments too weakly. A star marks what is adsorbed. Each fragment is alone in its cell on a clean face, where a film that grows is crowded and rough. Energies are electronic, with no zero-point energy unless they say so. The slab is Al32Co32, with its lowest 32 atoms held, in a cell of 0.91 nm² by 22.5 Å, with a dipole correction. Its k-mesh is 2×2 shifted for structures and 3×3 shifted for energies, which are extrapolated from a Gaussian smearing of 0.2 eV. Each energy had a search for lower electronic states. rev-vdW-DF2's also tested for a magnet, and the other methods have spin only where it found one. Wavenumbers are with the slab held still, so by the reduced mass the stretch of a bond to one of its atoms is too low, by up to about half where that atom is much the lighter. Reactants and products are each at their lowest found, and apart, from runs that aren't among those timed here. Free molecules and solids were relaxed in rev-vdW-DF2 too, in cells and meshes of their own, and each method has one cutoff for them and the slab. Atoms count as bonded within 1.22 times the sum of their covalent radii plus 0.1 Å, and hollows of different stacking aren't told apart.", "search": "The learned potential PET-MAD began 18 scans and 40 guesses with the bonds half made, and refined the lowest, which it also tried at 24 other places. Another learned potential climbed from 32 copies of the lowest tops. DFT tried 2 of the lowest paths, and a lower one may exist. Moves between sites and conformers are taken to be faster than the step. One calculator jumped between all these structures, which is the likely cause of any warning on its trajectory's energy.", "known_errors": ["Against 15 barriers of small molecules on Ru, Rh, Ir and NiAl, derived from measurements (three are those of functionals that match molecular beams, one of them RPBE), the mean absolute error was 0.41 eV (46% of the mean size) in rev-vdW-DF2, 0.50 (55%) in r²SCAN+rVV10, 0.35 (39%) in optB88-vdW and 0.16 (18%) in RPBE. On average rev-vdW-DF2 put the 7 from the gas 0.56 eV (77%) too low, the 5 splittings on the surface 0.29 eV (31%) too low and the 3 recombinations 0.28 eV (22%) too high. In rev-vdW-DF2, 29 differences between them of over 0.2 eV (0.87 on average) were 58% off, and 86% had the right sign. So rev-vdW-DF2 missed our pass mark (0.2 eV and 25%, with differences under 50% off and 85% right in sign). RPBE met it. Trends between faces are barely tested. No measured case had a halogen, a precursor or a large ligand, or was on Mo or a silicide.", "A random 162 steps were searched again on PET-MAD alone, about three times as hard and from another seed. In rev-vdW-DF2 its top was over 0.1 eV lower (about 14% of a typical barrier) in 24, and that much higher in 11. Only 10 of the lower ones were converged saddles that lead to the products, and those were at most 0.5 eV lower.", "As a test of the program alone, VASP made r²SCAN+rVV10 single points on the same structures for 1099 steps of smaller fragments without spin. Its barriers differed from our DFT code's by a mean 0.004 eV (0.6% of their mean size), and by at most 0.03."], "outcome": "The top is a saddle that was converged on DFT's forces, with a negative curvature along its mode. DFT relaxations from its two sides gave the structures before and after it. Those could stop at 0.05 eV/Å, so either may be a shelf and no true minimum.", "top_above_the_reactants_eV": {"rev-vdW-DF2": 1.41, "r²SCAN+rVV10": 1.51, "optB88-vdW": 1.49, "RPBE": 1.51, "range": "0.10 eV, 7% of their mean size (0.10 eV without RPBE)"}, "top_above_the_free_molecule_eV": {"rev-vdW-DF2": -0.76, "r²SCAN+rVV10": -1.01, "optB88-vdW": -0.57, "RPBE": 0.34, "range": "1.35 eV, 201% of their mean size (0.44 eV without RPBE)", "signs": "differ, but only by RPBE's"}, "reaction_energy_eV": {"rev-vdW-DF2": 0.4, "r²SCAN+rVV10": 0.47, "optB88-vdW": 0.41, "RPBE": 0.47, "range": "0.07 eV, 16% of their mean size (0.07 eV without RPBE)", "signs": "agree"}, "rates": {"about": "By transition-state theory, at kT/h over the highest in free energy of the top and the two sides, with no tunnelling, diffusion or count of equivalent paths. Where two fragments meet, a constant is per site, and is to be multiplied by both coverages. The adsorbate's atoms vibrate harmonically on a rigid slab, with imaginary modes and those under 50 cm⁻¹ raised to that, which understates the entropy of what is loosely bound.", "°C": [200, 300, 400], "forward": {"rev-vdW-DF2_zero_point_change_to_the_top_eV": -0.17, "rev-vdW-DF2_prefactor_over_the_top_at_300_°C_per_s": "4.0e+12", "log10_rate_constant_per_s": {"rev-vdW-DF2": [-0.7, 1.7, 3.4], "r²SCAN+rVV10": [-1.7, 0.8, 2.6], "optB88-vdW": [-1.6, 0.9, 2.7], "RPBE": [-1.7, 0.8, 2.6], "range": [1.0, 0.9, 0.8], "range_without_RPBE": [1.0, 0.9, 0.8]}}, "backward": {"rev-vdW-DF2_zero_point_change_to_the_top_eV": -0.01, "rev-vdW-DF2_prefactor_over_the_top_at_300_°C_per_s": "3.9e+12", "log10_rate_constant_per_s": {"rev-vdW-DF2": [1.9, 3.8, 5.1], "r²SCAN+rVV10": [1.6, 3.6, 4.9], "optB88-vdW": [1.2, 3.2, 4.6], "RPBE": [1.6, 3.5, 4.9], "range": [0.7, 0.6, 0.5], "range_without_RPBE": [0.7, 0.6, 0.5]}}, "from_the_gas": {"about": "Of an ideal gas that is trapped at every collision, and then either leaves or takes this step, on 15 sites a nm².", "collisions_per_site_and_s_at_10_Pa": [13000.0, 11000.0, 11000.0], "log10_chance_per_collision": {"rev-vdW-DF2": [0.0, 0.0, 0.0], "r²SCAN+rVV10": [0.0, 0.0, 0.0], "optB88-vdW": [0.0, 0.0, -0.1], "RPBE": [-7.1, -6.6, -6.2], "range": [7.1, 6.6, 6.2], "range_without_RPBE": [0.0, 0.0, 0.1]}}}, "in_rev-vdW-DF2": {"apart": {"CH3CN*": "C to 1 Al and 2 Co; N to 1 Al and 2 Co", "CH2CN*": "C to 1 Al and 1 Co; N to 1 Al and 2 Co", "H*": "H to 2 Co"}, "along_the_path": {"before": {"eV_against_the_top_on_the_structures_mesh": -0.74, "parting_C1–H4_Å": 1.09, "bonded": "C to 1 Al and 2 Co; N to 2 Al and 1 Co"}, "top": {"eV_against_the_top_on_the_structures_mesh": 0.0, "parting_C1–H4_Å": 1.57, "bonded": "C to 1 Co; H to 1 Co; C to 1 Al and 2 Co; N to 2 Al and 1 Co"}, "after": {"eV_against_the_top_on_the_structures_mesh": -0.57, "parting_C1–H4_Å": 2.53, "bonded": "C to 1 Co; H to 2 Co; C to 1 Al and 2 Co; N to 2 Al and 1 Co"}}, "at_the_top": {"bonds_to_the_slab_Å": {"C1–Co(s)": [2.12], "H4–Co(s)": [1.54], "C5–Co(s)": [1.9, 2.06], "C5–Al(s)": [2.35], "N6–Co(s)": [2.02], "N6–Al(s)": [2.04, 2.07]}, "own_bonds_Å": {"C1–H2": 1.1, "C1–H3": 1.1, "C1–C5": 1.44, "C5–N6": 1.33}, "bader_charge_e": -1.41, "bader_charges_e": {"C1": -0.07, "H2": 0.06, "H3": 0.06, "H4": -0.09, "C5": 0.14, "N6": -1.49}, "work_function_eV": {"clean": 5.0, "with_it": 4.52}, "d_band_centre_of_the_bonded_atoms_when_clean_eV": -0.72, "largest_move_of_a_slab_atom_Å": 0.23, "wavenumbers_cm-1": "929i 168 195 282 284 373 384 436 556 844 908 1036 1039 1392 1422 1778 2975 3046", "structure_Å": "C1 0.00 0.00 2.10; H2 -0.85 0.16 2.77; H3 0.80 -0.60 2.55; H4 -0.60 -1.19 1.27; C5 0.39 1.13 1.31; N6 0.17 2.45 1.29; Co(s) -0.28 -0.34 0.02; Al(s) -1.29 2.03 -0.08; Co(s) 1.41 1.78 -0.15; Al(s) 0.47 4.13 0.12"}}, "notes": ["No barrier was sought between the gas and its adsorbed state."], "run_times": ["a search for a fragment's poses with the learned potential PET-MAD (70 atoms): 278 s on 16 vCPUs (Intel Xeon).", "a search for a step's saddles with the learned potential PET-MAD (70 atoms): 794 s on 16 vCPUs (Intel Xeon).", "rev-vdW-DF2 search for a saddle and its ends in our DFT code, with the learned potential PET-MAD choosing the steps (70 atoms): 484 s on 16 vCPUs (Intel Xeon).", "rev-vdW-DF2 relaxation of a slab in our DFT code (64 atoms): 17 s on 16 vCPUs (AMD EPYC).", "rev-vdW-DF2 single point on a slab in our DFT code, with a search for lower electronic states, 3 runs (64 to 70 atoms): 11 to 566 s each on 16 vCPUs (AMD EPYC).", "r²SCAN+rVV10 single point on a slab in our DFT code, with a search for lower electronic states, 2 runs (64 to 70 atoms): 62 to 76 s each on 16 vCPUs (AMD EPYC).", "optB88-vdW single point on a slab in our DFT code, with a search for lower electronic states, 2 runs (64 to 70 atoms): 23 to 32 s each on 16 vCPUs (AMD EPYC).", "RPBE single point on a slab in our DFT code, with a search for lower electronic states, 2 runs (64 to 70 atoms): 15 to 44 s each on 16 vCPUs (AMD EPYC, Intel Xeon).", "searches for saddles and their ends with a learned potential, and not DFT (70 atoms): 6 s on one shared H100.", "rev-vdW-DF2 force constants of an adsorbate by finite differences in our DFT code (70 atoms): 291 s on 16 vCPUs (AMD EPYC)."]}